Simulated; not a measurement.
{"formula": "PdSe2", "space_group": "P2_1/c", "property": "one free layer's structure and bands, and the energy to peel it off the crystal", "method": {"name": "r²SCAN+rVV10, with HSE06 for the gap that is marked so", "program": "dft", "known_error": "In our tests its exfoliation energies lay within the wide scatter of measurements for three crystals and 35% under the one measurement for a fourth, the gaps of 11 monolayers were on average a fifth narrower than tunnelling spectra give on a substrate (which itself narrows them), and the ionisation energies of three dichalcogenides were within 0.15 eV of the usual values on a substrate, so that with the narrow gaps their affinities came out 0.4 to 0.6 eV too large, while wide-gap BN's ionisation energy was 1.5 eV too small. Those tests were all without HSE06."}, "notes": ["X lies along the layer's a, and Y along its b.", "Here k is in the reciprocal vectors of the layer's cell.", "The layer's values leave out spin–orbit coupling.", "The layer was relaxed with about 14 Å of vacuum between its images, keeping its symmetry, and wasn't tested for distortions or unstable vibrations. Its cell is converged to about 0.3% by its stress, with any steps made between relaxations in fixed cells.", "The space group and the ground state are the bulk crystal's, as are the sizes of the errors in the later notes, though their warnings about the method hold for the layer too."], "caution": "Some of these results are doubtful; see the notes after them.", "structure": {"free_layer": {"layer_group_in_its_standard_setting": "p2_1/b11", "cell": {"a": 5.643, "b": 5.846, "gamma": 90.0}, "columns": ["element", "x", "y", "height_Å"], "atoms": [["Pd", 0.0, 0.0, 0.0], ["Pd", 0.5, 0.5, 0.0], ["Se", 0.6074, 0.8814, -0.759], ["Se", 0.8926, 0.3814, -0.759], ["Se", 0.1074, 0.6186, 0.759], ["Se", 0.3926, 0.1186, 0.759]], "relaxed_in": "r²SCAN+rVV10"}, "bulk_crystal": {"cell": {"a": 4.176, "b": 5.723, "c": 5.88, "beta": 110.62}, "sites": [["Pd", "2a", 0, 0, 0], ["Se", "4e", 0.191, 0.1098, 0.6658]], "relaxed_in": "r²SCAN+rVV10", "starting_structure": "a calculated one from the Alexandria database"}}, "values": {"exfoliation_energy_meV_per_Å2": 26.7, "exfoliation_energy_meV_per_atom": 150, "layer_band_gap_eV": 1.61, "layer_gap_is_direct": null, "layer_least_direct_gap_eV": 1.69, "layer_least_direct_gap_at": "a point 0.7 of the way from Γ to X", "layer_band_gap_hse06_eV": 2.27, "layer_ionisation_energy_eV": 5.61, "layer_electron_affinity_eV": 4.0, "layer_magnetic_order": "none", "layer_thickness_between_outermost_nuclei_Å": 1.52, "layer_strain_when_freed_percent": {"least": -1.4, "greatest": -0.6}, "layer_spacing_in_the_crystal_Å": 3.91, "shortest_contact_between_layers_Å": 3.32}, "ground_state": {"method": "r²SCAN+rVV10", "program": "dft", "energy_above_hull_meV_per_atom": 10, "magnetic_order": "none"}, "notes_on_the_results": {"notes": ["The layer's gap comes out indirect, with its valence top at a point 0.7 of the way from Γ to X and its conduction bottom at a point near k = (0.3, 0.45), but by under 0.1 eV, too little for the method to settle.", "In HSE06, by the DFT code, at the same positions and without spin–orbit coupling, the layer's gap is 2.27 eV, indirect by 0.10 eV. The crystal's gap in HSE06 is 1.04 eV.", "The shortest contact between the crystal's layers is Pd–Se, which may be partly a chemical bond, unlike those in the van der Waals crystals of our tests.", "The remaining notes are on the crystal's structure and ground state.", "The crystal lies 10 meV per atom above another structure of this formula, one built by analogy with a form of PtSe₂, in space group P-3m1.", "In r²SCAN+rVV10, a gap as narrow as this crystal's is often half the real one, or less."]}, "run_times": {"this_property": ["r²SCAN+rVV10 single point, 12 runs (6 atoms): from 9 s (36 k-points, cell with vacuum) to 27 s (360 k-points) on 4 vCPUs (AMD EPYC), summing to 3.6 min.", "r²SCAN+rVV10 single point (6 atoms, 360 k-points): 9 s on 16 vCPUs (AMD EPYC).", "r²SCAN+rVV10 relaxation in a fixed cell, 4 runs (6 atoms, 36 k-points, cell with vacuum): from 7 s to 13 s (both of those: 4 steps) on 16 vCPUs, summing to 38 s.", "r²SCAN+rVV10 single point with band energies, 2 runs (6 atoms, 16 k-points, cell with vacuum): 11 s (bands at 69 k-points) and 14 s (bands at 58 k-points) on 16 vCPUs (AMD EPYC).", "r²SCAN+rVV10 single point with band energies (6 atoms, 16 k-points, bands at 39 k-points, cell with vacuum): 22 s on 4 vCPUs (AMD EPYC).", "HSE06 single point with band energies, 2 runs (6 atoms): 26 s (126 k-points, bands at 8 k-points) and 29 s (18 k-points, bands at 7 k-points) on 16 vCPUs (AMD EPYC).", "Together these used 50 vCPU-minutes."]}}